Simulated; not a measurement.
{"fragment": "cyclo[CCHCH(O)CHCHCH]", "formula": "C6H5O", "face": "Ir(111)", "about": "Part of a network of reactions for the thermal atomic layer deposition of Ir on itself. The slab was cut from the crystal at rev-vdW-DF2's lattice (a = 3.859 Å), and is 11.1 Å thick, with its lowest 67% of atoms held. In rev-vdW-DF2's tests of this slab with Cl, CO and an adatom, a finer k-mesh than the energies' moved an energy of adsorption by up to 0.02 eV (1.0%), a wider cell (where the site was the same) by 0.05 eV (2.3%), and more held layers by 0.06 eV (2.9%), where the percentages are of those energies' mean size.", "method": "Plane-wave PAW DFT. rev-vdW-DF2 made the structures and vibrations, from starts that learned potentials proposed, and r²SCAN+rVV10, optB88-vdW and RPBE are single points on those structures. optB88-vdW is close kin to rev-vdW-DF2, so their agreement shows little, and RPBE has no dispersion, so it binds large fragments too weakly. A star marks what is adsorbed. Each fragment is alone in its cell on a clean face, where a film that grows is crowded and rough. Energies are electronic, with no zero-point energy unless they say so. The slab is Ir96, with its lowest 64 atoms held, in a cell of 1.03 nm² by 27.5 Å, with a dipole correction. Its k-mesh is 2×2 shifted for structures and 3×3 shifted for energies, which are extrapolated from a Gaussian smearing of 0.2 eV. Each energy had a search for lower electronic states. rev-vdW-DF2's also tested for a magnet, and the other methods have spin only where it found one. Free molecules and solids were relaxed in rev-vdW-DF2 too, in cells and meshes of their own, and each method has one cutoff for them and the slab. Atoms count as bonded within 1.22 times the sum of their covalent radii plus 0.1 Å, and hollows of different stacking aren't told apart. Wavenumbers are with the slab held still, so by the reduced mass the stretch of a bond to one of its atoms is too low, by up to about half where that atom is much the lighter.", "search": "The learned potential PET-MAD relaxed 112 starts, which were made by docking it at random sites. It then tried 96 changes to the lowest. Another learned potential relaxed 144 more starts. DFT relaxed 2 of the proposed structures.", "known_errors": ["Against 9 binding energies of H, O and small molecules on Ru, Rh and Ir, derived from measurements, the mean absolute error was 0.33 eV (29% of the mean size) in rev-vdW-DF2, 0.49 (43%) in r²SCAN+rVV10, 0.33 (29%) in optB88-vdW and 0.29 (25%) in RPBE. In rev-vdW-DF2, all of them were too strong. RPBE's error is mostly that of NH₃ and two alkanes, which it binds too weakly or not at all. In rev-vdW-DF2, 7 differences between them of over 0.2 eV (0.61 on average) were 25% off, and 100% had the right sign. So rev-vdW-DF2 missed our pass mark (0.2 eV and 25%, with differences under 50% off and 85% right in sign). Trends between faces are barely tested. No measured case had a halogen, a precursor or a large ligand, or was on Mo or a compound.", "A random 75 early fragments were searched again, about three times as hard and from another seed. In rev-vdW-DF2 that found a state over 0.1 eV lower (3% of a mean formation energy) in 6 of them, by at most 0.8 eV. The larger ones among them had had about 50 to 65 starts on PET-MAD, where later ones have 112."], "first_starts_that_became_something_else_on_PET-MAD": {"cyclo[C(O)CHCCHCHCH]* + H*": 23, "CHCHCHCCHCHO*": 11, "[C]1[CH][CH][CH]2[O][CH]2[CH]1*": 3, "cyclo[CCHCH(CHO)CHCH]*": 2, "others": 4}, "formation_energy_eV": {"reaction": "H2O(g) + 6 CH4(g) → cyclo[CCHCH(O)CHCHCH]* + 10.5 H2(g)", "rev-vdW-DF2": 6.07, "r²SCAN+rVV10": 6.62, "optB88-vdW": 6.18, "RPBE": 8.76, "range": "2.69 eV, 39% of their mean size (0.55 eV without RPBE)", "signs": "agree"}, "in_rev-vdW-DF2": {"bonded": "O to 1 Ir; C to 1 Ir (×4); C to 2 Ir", "bonds_to_the_slab_Å": {"O1–Ir(s)": [2.02], "C4–Ir(s)": [2.1], "C6–Ir(s)": [2.08, 2.33], "C7–Ir(s)": [2.13], "C9–Ir(s)": [2.36], "C11–Ir(s)": [2.14]}, "own_bonds_Å": {"O1–C2": 1.42, "C2–C4": 1.55, "C4–C6": 1.47, "C6–C7": 1.47, "C7–C9": 1.43, "C2–C11": 1.54, "C9–C11": 1.47}, "bader_charge_e": -0.65, "bader_charges_e": {"O1": -0.9, "C2": 0.53, "C4": -0.11, "C6": -0.19, "C7": -0.09, "C9": -0.07, "C11": -0.09}, "work_function_eV": {"clean": 5.75, "with_it": 4.88}, "d_band_centre_of_the_bonded_atoms_when_clean_eV": -2.13, "largest_move_of_a_slab_atom_Å": 0.2, "wavenumbers_cm-1": "132 166 173 310 375 407 422 454 473 532 545 601 669 795 812 837 864 873 916 925 950 989 1032 1103 1154 1181 1240 1264 1278 1326 1361 2839 2996 3013 3044 3065", "poses_and_their_eV_above_it_on_the_structures_mesh": [["O to 1 Ir; C to 1 Ir (×4); C to 2 Ir", 0.0], ["O to 2 Ir; C to 1 Ir (×2); C to 3 Ir", 0.51]], "structure_Å": "O1 0.00 0.00 2.11; C2 -1.11 -0.76 2.55; H3 -1.03 -0.76 3.66; C4 -1.03 -2.22 2.04; H5 -0.14 -2.76 2.39; C6 -2.23 -2.99 1.73; C7 -3.52 -2.41 2.14; H8 -4.28 -3.07 2.59; C9 -3.62 -0.99 2.24; H10 -4.56 -0.57 2.61; C11 -2.45 -0.11 2.15; H12 -2.60 0.85 2.66; Ir(s) 0.22 0.33 0.13; Ir(s) -1.07 -2.05 -0.05; Ir(s) -2.42 -4.39 0.19; Ir(s) -3.93 -1.96 0.11; Ir(s) -2.49 0.37 0.06"}, "run_times": ["a search for a fragment's poses with the learned potential PET-MAD (108 atoms): 857 s on 16 vCPUs (AMD EPYC).", "relaxations with a learned potential, and not DFT (108 atoms): 23 s on one shared H100.", "rev-vdW-DF2 relaxation of a slab, 3 runs (96 to 108 atoms): 58 to 208 s each on 16 vCPUs (AMD EPYC).", "rev-vdW-DF2 single point on a slab, with a search for lower electronic states, 3 runs (96 to 108 atoms): 30 to 805 s each on 16 vCPUs (AMD EPYC).", "r²SCAN+rVV10 single point on a slab, with a search for lower electronic states, 2 runs (96 to 108 atoms): 206 to 330 s each on 16 vCPUs (AMD EPYC).", "optB88-vdW single point on a slab, with a search for lower electronic states, 2 runs (96 to 108 atoms): 52 to 134 s each on 16 vCPUs (AMD EPYC).", "RPBE single point on a slab, with a search for lower electronic states, 2 runs (96 to 108 atoms): 39 to 87 s each on 16 vCPUs (AMD EPYC).", "rev-vdW-DF2 force constants of an adsorbate by finite differences in the DFT code, 2 runs (108 atoms): 972 to 1,262 s each on 16 vCPUs (AMD EPYC)."]}